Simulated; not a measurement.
{"material": "amorphous Hf₅₁Al₃₀La₁₉ oxide", "family": "amorphous high-κ oxides", "design": {"base": "Hf", "second": "La", "second_percent": 19, "third": "Al", "third_percent": 30, "fourth": null, "fourth_percent": 0, "nitrogen": 0}, "nominal_atomic_percent": {"Al": 10.89, "Hf": 18.51, "La": 6.9, "O": 63.7}, "method": "One cell of this glass, which learned potentials quenched from the melt and DFT then relaxed. One cell's values scatter about the glass's. Springs kept the hot anions from pairing. So fast a quench leaves more disorder than a real glass has, and the composition may really crystallise or unmix. VASP then calculated the cells in r²SCAN+rVV10 at one k-point, without spin. A cell counts as relaxed if no force is over 0.15 eV/Å. A learned potential proposes how the ions follow a strain or a field, and directions in which it slides are pinned. That can leave one cell's modulus a fifth too high. The moduli are Voigt's averages, an upper bound. Neighbours are counted within 1.32 times the cation's usual distance to its three nearest anions, and their means are over the cations. The mean bond length averages each kind of bond's median. The formation energy is from the elements' crystals and molecules, whose runs had their own cutoff and k-meshes, with no correction. The electrons' responses are plain r²SCAN's. The spectrum is of independent electrons on a finer mesh, with the empty bands raised by HSE06's shift. Tauc's line is fitted where α is 30,000 to 200,000 per cm, and no gap is given where it ends well below the cells' lowest transitions. The index is at 633 nm, from ε∞ in a finite field, with that spectrum's dispersion.", "check_against_measurements": {"summary": "Against measurements on dense films and bulk glasses of oxides and oxynitrides, this method's mean error, and its root-mean-square error in a change, were: density 1% low and 5% (45 cases); Young's modulus 18% low and 21% (29 cases); index 1% high and 3% (34 cases); dielectric constant κ 3% low and 37% (76 cases); Tauc gap 13% low and 23% (31 cases, and 1 with no value). Over amorphous materials of all sorts, they were 1% high and 2% for 50 bond lengths, and 1% high and 13% for 53 coordination numbers. No formation energy or thermal conductivity was compared.", "properties": {"density": {"bar": "met", "least_change_taken_as_resolved": "12%"}, "Young's modulus": {"bar": "missed, with an error in a change of 21% (23% among films), against a bar of 11% and 64% for predicting no change", "least_change_taken_as_resolved": "26%"}, "refractive index": {"bar": "missed, with an error in a change of 4.1% among films, against a bar of 3.5% and 19% for predicting no change", "least_change_taken_as_resolved": "7%"}, "dielectric constant κ": {"bar": "missed, with an error in a change of 37% (45% among films), against a bar of 15% and 90% for predicting no change", "least_change_taken_as_resolved": "57%"}, "Tauc gap": {"bar": "missed, with an error in a change of 23%, against a bar of 9% and 39% for predicting no change", "least_change_taken_as_resolved": "26%"}, "mean bond length": {"bar": "missed, with an error in a change of 2.7% among films, against a bar of 2% and 22% for predicting no change", "least_change_taken_as_resolved": "4%"}, "mean coordination number": {"bar": "missed, with an error in a change of 13% (15% among films), against a bar of 10% and 69% for predicting no change", "least_change_taken_as_resolved": "17%"}}}, "atoms_in_the_cell": {"Al": 11, "Hf": 19, "La": 7, "O": 65}, "density_g_per_cm3": 7.107, "youngs_modulus_gpa": 117.177, "mean_coordination": 5.838, "mean_bond_length_angstrom": 2.132, "formation_energy_ev_per_atom": -3.595, "static_dielectric_constant": 16.408, "refractive_index": 1.962, "tauc_gap_ev": 5.635, "bulk_modulus_gpa": 115.612, "shear_modulus_gpa": 44.016, "electronic_dielectric_constant": 3.752, "hse06_gap_between_levels_at_gamma_ev": 5.108, "failures": [], "structure_from_the_learned_potential": {"cubic_cell_side_angstrom": 11.019, "positions_angstrom": {"Al": [[3.39, 1.039, 10.329], [7.939, 10.917, 7.659], [0.28, 9.728, 0.106], [7.229, 8.988, 5.593], [1.326, 7.378, 1.052], [5.378, 0.743, 3.718], [10.487, 6.967, 3.432], [5.192, 3.606, 10.989], [7.735, 2.238, 9.406], [0.472, 9.441, 5.118], [8.934, 5.341, 1.336]], "Hf": [[5.109, 7.493, 8.112], [6.359, 3.828, 3.049], [2.004, 8.201, 8.243], [3.927, 9.249, 5.639], [2.513, 2.88, 8.245], [9.246, 1.018, 4.801], [4.936, 0.33, 7.857], [7.528, 5.277, 9.396], [3.025, 2.502, 1.841], [10.859, 5.272, 9.382], [2.86, 5.387, 6.356], [8.439, 8.329, 10.03], [5.791, 6.622, 4.487], [9.711, 2.921, 7.149], [0.295, 4.184, 3.893], [2.879, 5.38, 10.359], [3.067, 5.978, 2.85], [6.299, 10.868, 0.454], [10.099, 6.932, 6.752]], "La": [[8.62, 9.409, 2.667], [3.206, 9.875, 2.392], [9.652, 2.141, 0.928], [5.578, 7.394, 0.752], [11.0, 0.297, 8.652], [6.204, 3.523, 6.518], [1.975, 1.412, 5.153]], "O": [[8.709, 9.905, 8.873], [5.661, 7.946, 6.12], [4.493, 2.286, 7.747], [2.679, 0.791, 0.859], [9.529, 2.168, 9.185], [4.88, 5.316, 10.762], [7.413, 9.221, 0.602], [9.46, 4.676, 10.688], [6.963, 4.989, 4.571], [9.311, 0.861, 2.81], [1.498, 2.712, 3.113], [9.145, 6.7, 8.805], [6.893, 1.226, 8.215], [7.684, 6.428, 0.081], [9.347, 0.676, 6.953], [10.252, 4.312, 2.274], [4.773, 9.504, 0.884], [3.954, 9.355, 7.841], [7.687, 1.218, 10.899], [10.85, 0.363, 0.019], [8.003, 3.754, 8.097], [5.051, 2.993, 1.626], [3.1, 7.073, 1.098], [4.952, 0.354, 9.967], [6.169, 5.77, 8.059], [2.724, 4.513, 1.39], [1.262, 9.086, 1.369], [3.055, 7.434, 6.572], [10.503, 5.982, 4.917], [9.189, 6.815, 2.299], [6.334, 8.139, 9.459], [3.444, 7.219, 9.364], [3.672, 1.19, 3.297], [7.057, 8.07, 3.948], [4.654, 5.31, 5.704], [0.045, 0.103, 5.06], [3.973, 7.558, 3.845], [2.498, 3.398, 6.291], [3.657, 2.839, 10.447], [1.003, 6.601, 2.597], [0.901, 6.552, 8.022], [8.263, 2.588, 5.709], [0.659, 2.197, 7.536], [9.974, 8.599, 0.202], [8.515, 7.953, 6.329], [2.095, 5.163, 4.425], [5.053, 10.094, 4.223], [6.341, 0.405, 2.288], [1.343, 3.988, 9.684], [1.011, 6.402, 10.668], [10.304, 4.828, 7.422], [10.513, 8.618, 3.948], [0.373, 8.654, 6.719], [6.533, 10.16, 6.911], [3.81, 0.222, 6.176], [8.109, 10.377, 4.802], [2.5, 0.882, 8.868], [3.277, 4.858, 8.321], [2.18, 9.61, 4.698], [6.686, 3.519, 10.131], [5.944, 2.296, 4.328], [1.114, 9.345, 9.588], [7.763, 4.043, 1.758], [10.681, 2.792, 5.118], [5.146, 5.533, 2.756]]}}, "structure_relaxed_by_dft": {"cubic_cell_side_angstrom": 11.002, "positions_angstrom": {"Al": [[3.379, 1.011, 10.317], [7.918, 10.895, 7.635], [0.28, 9.729, 0.109], [7.211, 8.965, 5.572], [1.304, 7.375, 1.039], [5.37, 0.745, 3.728], [10.47, 6.959, 3.434], [5.191, 3.589, 10.979], [7.725, 2.238, 9.387], [0.472, 9.431, 5.126], [8.908, 5.349, 1.322]], "Hf": [[5.097, 7.434, 8.079], [6.349, 3.822, 3.049], [2.016, 8.185, 8.244], [3.93, 9.241, 5.646], [2.512, 2.872, 8.239], [9.231, 1.025, 4.784], [4.922, 0.338, 7.857], [7.51, 5.274, 9.385], [3.025, 2.48, 1.826], [10.852, 5.258, 9.359], [2.797, 5.395, 6.367], [8.437, 8.314, 10.014], [5.762, 6.608, 4.48], [9.688, 2.918, 7.127], [0.285, 4.176, 3.883], [2.877, 5.373, 10.355], [3.052, 5.97, 2.841], [6.289, 10.864, 0.466], [10.094, 6.914, 6.743]], "La": [[8.605, 9.39, 2.66], [3.201, 9.839, 2.408], [9.645, 2.16, 0.906], [5.567, 7.38, 0.751], [10.982, 0.292, 8.613], [6.174, 3.548, 6.518], [1.97, 1.417, 5.138]], "O": [[8.696, 9.891, 8.853], [5.656, 7.931, 6.112], [4.496, 2.296, 7.759], [2.664, 0.766, 0.86], [9.52, 2.179, 9.173], [4.883, 5.299, 10.739], [7.401, 9.217, 0.584], [9.448, 4.671, 10.667], [6.945, 4.987, 4.572], [9.31, 0.85, 2.789], [1.498, 2.717, 3.1], [9.161, 6.697, 8.794], [6.881, 1.221, 8.201], [7.697, 6.414, 0.102], [9.314, 0.695, 6.937], [10.228, 4.306, 2.262], [4.774, 9.491, 0.89], [3.943, 9.342, 7.838], [7.679, 1.214, 10.878], [10.841, 0.382, 10.997], [7.995, 3.757, 8.089], [5.046, 2.978, 1.631], [3.077, 7.06, 1.088], [4.948, 0.346, 9.962], [6.152, 5.721, 8.023], [2.728, 4.502, 1.375], [1.261, 9.081, 1.367], [3.072, 7.434, 6.57], [10.505, 5.968, 4.911], [9.171, 6.806, 2.308], [6.363, 8.046, 9.422], [3.454, 7.205, 9.358], [3.668, 1.183, 3.285], [7.027, 8.06, 3.927], [4.617, 5.346, 5.725], [0.039, 0.107, 5.086], [3.96, 7.564, 3.812], [2.515, 3.39, 6.283], [3.657, 2.811, 10.443], [0.991, 6.587, 2.582], [0.956, 6.499, 7.955], [8.245, 2.597, 5.681], [0.664, 2.198, 7.523], [9.956, 8.603, 0.229], [8.508, 7.932, 6.302], [2.087, 5.161, 4.418], [5.047, 10.081, 4.222], [6.344, 0.408, 2.303], [1.343, 3.971, 9.685], [1.004, 6.416, 10.619], [10.288, 4.826, 7.4], [10.506, 8.609, 3.948], [0.378, 8.65, 6.731], [6.508, 10.14, 6.891], [3.808, 0.24, 6.17], [8.091, 10.366, 4.801], [2.514, 0.861, 8.842], [3.264, 4.849, 8.318], [2.178, 9.609, 4.711], [6.687, 3.512, 10.124], [5.9, 2.309, 4.339], [1.095, 9.326, 9.57], [7.746, 4.041, 1.752], [10.661, 2.785, 5.114], [5.125, 5.51, 2.756]]}}, "run_times": ["melt and quench on the learned potential PET-MAD-S 1.6 (with VASP's single points, to correct its pressure), 6 runs (99 to 102 atoms): 6,012 to 7,944 s each on 4 vCPUs (AMD EPYC).", "r²SCAN+rVV10 relaxation in VASP, 6 runs (99 to 102 atoms): 480 to 1,044 s each on 16 vCPUs (AMD EPYC).", "r²SCAN response to a field in VASP, 4 runs (99 to 102 atoms): 1,611 to 2,653 s each on 16 vCPUs (AMD EPYC, Intel Xeon).", "r²SCAN+rVV10 force constants in VASP, 4 runs (99 to 102 atoms): 883 to 1,594 s each on 16 vCPUs (AMD EPYC, Intel Xeon).", "r²SCAN+rVV10 elastic constants in VASP, 6 runs (99 to 102 atoms): 1,042 to 3,255 s each on 16 vCPUs (AMD EPYC, Intel Xeon).", "HSE06 levels in VASP, 4 runs (99 to 102 atoms): 264 to 452 s each on 16 vCPUs (AMD EPYC, Intel Xeon).", "r²SCAN optical spectrum in VASP, 4 runs (99 to 102 atoms): 811 to 1,057 s each on 16 vCPUs (AMD EPYC, Intel Xeon)."]}